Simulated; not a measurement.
{"series": "the reactions of one O vacancy (at O153, a vacancy of O) in a stack of SiO₂ on the polar faces of GaN, by the reagent", "what_changes": "the reagent", "about": "These values are gathered from the members' own records, and the series may have further members that aren't given here. A pair of members is compared in the methods that have both. The methods disagree on it if two put it in opposite orders, each by more than any stated margin, and it's otherwise too close to tell if one is within that margin. Signs are counted likewise. A percentage is null where the mean size is within the margin. Agreement between methods doesn't show that they're right.", "quantities": [{"quantity": "the barrier from the start, in eV", "methods_and_checks": [{"for": ["H that leaves", "a proton that strips its H"], "about": "Plane-wave PAW DFT, with waves that fade out about a cutoff of 510 eV and end at 561, the one k-point (¼, ¼, ¼) and 0.01 eV of Gaussian smearing. A learned potential proposed each route, and r²SCAN and HSE06 each relaxed its ends and its elastic band, unless a member's note says otherwise. The other hybrids are single points on HSE06's path, and the other functionals on r²SCAN's. Each member has its own lowest route, so the partner atoms can differ, as well as what the series changes. A route has a start and an end. Each is this route's own local minimum, with the reactants or the products side by side, and their lowest form can lie well under it. Against 10 measured activation energies of H₂'s reaction with dangling bonds and of the H's loss, with zero-point terms, HSE06 was 0.35 eV off on average (16% of their size). That missed our marks, but beat predicting no change between like cases. The others' mean misses were: HISS 0.36 eV (17%), r²SCAN 0.39 eV (18%). At the Si and Ge of a channel, its barriers counted from H₂ in the gas were on average 0.33 eV too low (21%), and its energies to free an H atom 0.48 eV too high (18%). Some of the measured barriers count from H₂ dissolved in the oxide, which could move that first error by 0.1 eV (6%) either way. Those are all in Si, SiGe, SiC or SiO₂, and no other material's, passivant's or step's energy was checked."}, {"for": ["H₂"], "about": "Plane-wave PAW DFT, with waves that fade out about a cutoff of 510 eV and end at 561, the one k-point (¼, ¼, ¼) and 0.01 eV of Gaussian smearing. A learned potential proposed each route, and r²SCAN and HSE06 each relaxed its ends and its elastic band, unless a member's note says otherwise. The other hybrids are single points on HSE06's path, and the other functionals on r²SCAN's. Each member has its own lowest route, so the partner atoms can differ, as well as what the series changes. A route has a start and an end. Each is this route's own local minimum, with the reactants or the products side by side, and their lowest form can lie well under it. A site alone was relaxed once from the clean stack's structure, with no search for lower forms. Against 10 measured activation energies of H₂'s reaction with dangling bonds and of the H's loss, with zero-point terms, HSE06 was 0.35 eV off on average (16% of their size). That missed our marks, but beat predicting no change between like cases. The others' mean misses were: HISS 0.36 eV (17%), r²SCAN 0.39 eV (18%). At the Si and Ge of a channel, its barriers counted from H₂ in the gas were on average 0.33 eV too low (21%), and its energies to free an H atom 0.48 eV too high (18%). Some of the measured barriers count from H₂ dissolved in the oxide, which could move that first error by 0.1 eV (6%) either way. Those are all in Si, SiGe, SiC or SiO₂, and no other material's, passivant's or step's energy was checked."}], "members": [{"member": "H that leaves", "note": "The step is H in the O vacancy → the vacancy + H on a nearby anion, in a cell of charge +1.", "HSE06": 2.27, "HISS": 2.5, "r²SCAN": 2.25}, {"member": "H₂", "note": "The step is the O vacancy + H₂ → 2 H on its cations.", "HSE06": 0.39, "HISS": 0.47, "r²SCAN": 0.34, "r²SCAN+rVV10": 0.34, "RPBE": 0.34}, {"member": "a proton that strips its H", "note": "The step is H in the O vacancy + H on a nearby anion → the vacancy + H₂, in a cell of charge +2. In r²SCAN another route's start, with the reactants placed otherwise, lies 0.52 eV under this one's, so the barrier from there is that much higher.", "HSE06": 1.68, "HISS": 1.79, "r²SCAN": 1.59}], "agreement": {"margin": 0.05, "all methods": {"on_each_member's_sign": {"agree": 3, "disagree": 0}, "on_each_pair's_order": {"agree": 3, "disagree": 0}}, "HISS against HSE06": {"on_each_member's_sign": {"agree": 3, "disagree": 0}, "on_each_pair's_order": {"agree": 3, "disagree": 0}, "mean_difference": 0.14, "mean_absolute_difference_as_percent_of_the_mean_size": 9.7, "mean_absolute_difference_in_changes_between_members_as_percent_of_their_mean_size": 8.0}, "r²SCAN against HSE06": {"on_each_member's_sign": {"agree": 3, "disagree": 0}, "on_each_pair's_order": {"agree": 3, "disagree": 0}, "mean_difference": -0.0533, "mean_absolute_difference_as_percent_of_the_mean_size": 3.7, "mean_absolute_difference_in_changes_between_members_as_percent_of_their_mean_size": 3.7}}}, {"quantity": "the reverse barrier, in eV", "methods_and_checks": [{"for": ["H that leaves", "a proton that strips its H"], "about": "Plane-wave PAW DFT, with waves that fade out about a cutoff of 510 eV and end at 561, the one k-point (¼, ¼, ¼) and 0.01 eV of Gaussian smearing. A learned potential proposed each route, and r²SCAN and HSE06 each relaxed its ends and its elastic band, unless a member's note says otherwise. The other hybrids are single points on HSE06's path, and the other functionals on r²SCAN's. Each member has its own lowest route, so the partner atoms can differ, as well as what the series changes. A route has a start and an end. Each is this route's own local minimum, with the reactants or the products side by side, and their lowest form can lie well under it. Against 10 measured activation energies of H₂'s reaction with dangling bonds and of the H's loss, with zero-point terms, HSE06 was 0.35 eV off on average (16% of their size). That missed our marks, but beat predicting no change between like cases. The others' mean misses were: HISS 0.36 eV (17%), r²SCAN 0.39 eV (18%). At the Si and Ge of a channel, its barriers counted from H₂ in the gas were on average 0.33 eV too low (21%), and its energies to free an H atom 0.48 eV too high (18%). Some of the measured barriers count from H₂ dissolved in the oxide, which could move that first error by 0.1 eV (6%) either way. Those are all in Si, SiGe, SiC or SiO₂, and no other material's, passivant's or step's energy was checked."}, {"for": ["H₂"], "about": "Plane-wave PAW DFT, with waves that fade out about a cutoff of 510 eV and end at 561, the one k-point (¼, ¼, ¼) and 0.01 eV of Gaussian smearing. A learned potential proposed each route, and r²SCAN and HSE06 each relaxed its ends and its elastic band, unless a member's note says otherwise. The other hybrids are single points on HSE06's path, and the other functionals on r²SCAN's. Each member has its own lowest route, so the partner atoms can differ, as well as what the series changes. A route has a start and an end. Each is this route's own local minimum, with the reactants or the products side by side, and their lowest form can lie well under it. A site alone was relaxed once from the clean stack's structure, with no search for lower forms. Against 10 measured activation energies of H₂'s reaction with dangling bonds and of the H's loss, with zero-point terms, HSE06 was 0.35 eV off on average (16% of their size). That missed our marks, but beat predicting no change between like cases. The others' mean misses were: HISS 0.36 eV (17%), r²SCAN 0.39 eV (18%). At the Si and Ge of a channel, its barriers counted from H₂ in the gas were on average 0.33 eV too low (21%), and its energies to free an H atom 0.48 eV too high (18%). Some of the measured barriers count from H₂ dissolved in the oxide, which could move that first error by 0.1 eV (6%) either way. Those are all in Si, SiGe, SiC or SiO₂, and no other material's, passivant's or step's energy was checked."}], "members": [{"member": "H that leaves", "note": "The step is H in the O vacancy → the vacancy + H on a nearby anion, in a cell of charge +1.", "HSE06": 1.69, "HISS": 1.82, "r²SCAN": 1.58}, {"member": "H₂", "note": "The step is the O vacancy + H₂ → 2 H on its cations.", "HSE06": 1.71, "HISS": 1.94, "r²SCAN": 1.68, "r²SCAN+rVV10": 1.66, "RPBE": 1.46}, {"member": "a proton that strips its H", "note": "The step is H in the O vacancy + H on a nearby anion → the vacancy + H₂, in a cell of charge +2. In r²SCAN another route's start, with the reactants placed otherwise, lies 0.52 eV under this one's, so the barrier from there is that much higher.", "HSE06": 0.96, "HISS": 1.08, "r²SCAN": 0.99}], "agreement": {"margin": 0.05, "all methods": {"on_each_member's_sign": {"agree": 3, "disagree": 0}, "on_each_pair's_order": {"agree": 2, "disagree": 0, "too_close_to_tell": 1}}, "HISS against HSE06": {"on_each_member's_sign": {"agree": 3, "disagree": 0}, "on_each_pair's_order": {"agree": 2, "disagree": 0, "too_close_to_tell": 1}, "mean_difference": 0.16, "mean_absolute_difference_as_percent_of_the_mean_size": 11.0, "mean_absolute_difference_in_changes_between_members_as_percent_of_their_mean_size": 14.7}, "r²SCAN against HSE06": {"on_each_member's_sign": {"agree": 3, "disagree": 0}, "on_each_pair's_order": {"agree": 2, "disagree": 0, "too_close_to_tell": 1}, "mean_difference": -0.0367, "mean_absolute_difference_as_percent_of_the_mean_size": 3.9, "mean_absolute_difference_in_changes_between_members_as_percent_of_their_mean_size": 18.7}}}, {"quantity": "the reaction energy, in eV", "methods_and_checks": [{"for": ["H that leaves", "a proton that strips its H"], "about": "Plane-wave PAW DFT, with waves that fade out about a cutoff of 510 eV and end at 561, the one k-point (¼, ¼, ¼) and 0.01 eV of Gaussian smearing. A learned potential proposed each route, and r²SCAN and HSE06 each relaxed its ends and its elastic band, unless a member's note says otherwise. The other hybrids are single points on HSE06's path, and the other functionals on r²SCAN's. Each member has its own lowest route, so the partner atoms can differ, as well as what the series changes. A route has a start and an end. Each is this route's own local minimum, with the reactants or the products side by side, and their lowest form can lie well under it. Against 10 measured activation energies of H₂'s reaction with dangling bonds and of the H's loss, with zero-point terms, HSE06 was 0.35 eV off on average (16% of their size). That missed our marks, but beat predicting no change between like cases. The others' mean misses were: HISS 0.36 eV (17%), r²SCAN 0.39 eV (18%). At the Si and Ge of a channel, its barriers counted from H₂ in the gas were on average 0.33 eV too low (21%), and its energies to free an H atom 0.48 eV too high (18%). Some of the measured barriers count from H₂ dissolved in the oxide, which could move that first error by 0.1 eV (6%) either way. Those are all in Si, SiGe, SiC or SiO₂, and no other material's, passivant's or step's energy was checked."}, {"for": ["H₂"], "about": "Plane-wave PAW DFT, with waves that fade out about a cutoff of 510 eV and end at 561, the one k-point (¼, ¼, ¼) and 0.01 eV of Gaussian smearing. A learned potential proposed each route, and r²SCAN and HSE06 each relaxed its ends and its elastic band, unless a member's note says otherwise. The other hybrids are single points on HSE06's path, and the other functionals on r²SCAN's. Each member has its own lowest route, so the partner atoms can differ, as well as what the series changes. A route has a start and an end. Each is this route's own local minimum, with the reactants or the products side by side, and their lowest form can lie well under it. A site alone was relaxed once from the clean stack's structure, with no search for lower forms. Against 10 measured activation energies of H₂'s reaction with dangling bonds and of the H's loss, with zero-point terms, HSE06 was 0.35 eV off on average (16% of their size). That missed our marks, but beat predicting no change between like cases. The others' mean misses were: HISS 0.36 eV (17%), r²SCAN 0.39 eV (18%). At the Si and Ge of a channel, its barriers counted from H₂ in the gas were on average 0.33 eV too low (21%), and its energies to free an H atom 0.48 eV too high (18%). Some of the measured barriers count from H₂ dissolved in the oxide, which could move that first error by 0.1 eV (6%) either way. Those are all in Si, SiGe, SiC or SiO₂, and no other material's, passivant's or step's energy was checked."}], "members": [{"member": "H that leaves", "note": "The step is H in the O vacancy → the vacancy + H on a nearby anion, in a cell of charge +1.", "HSE06": 0.58, "HISS": 0.67, "r²SCAN": 0.67}, {"member": "H₂", "note": "The step is the O vacancy + H₂ → 2 H on its cations.", "HSE06": -1.32, "HISS": -1.47, "r²SCAN": -1.34, "r²SCAN+rVV10": -1.32, "RPBE": -1.12}, {"member": "a proton that strips its H", "note": "The step is H in the O vacancy + H on a nearby anion → the vacancy + H₂, in a cell of charge +2. In r²SCAN another route's start, with the reactants placed otherwise, lies 0.52 eV under this one's, so the barrier from there is that much higher.", "HSE06": 0.72, "HISS": 0.71, "r²SCAN": 0.6}], "agreement": {"margin": 0.05, "all methods": {"on_each_member's_sign": {"agree": 3, "disagree": 0}, "on_each_pair's_order": {"agree": 2, "disagree": 1}}, "HISS against HSE06": {"on_each_member's_sign": {"agree": 3, "disagree": 0}, "on_each_pair's_order": {"agree": 2, "disagree": 0, "too_close_to_tell": 1}, "mean_difference": -0.0233, "mean_absolute_difference_as_percent_of_the_mean_size": 9.5, "mean_absolute_difference_in_changes_between_members_as_percent_of_their_mean_size": 11.8}, "r²SCAN against HSE06": {"on_each_member's_sign": {"agree": 3, "disagree": 0}, "on_each_pair's_order": {"agree": 2, "disagree": 1}, "mean_difference": -0.0167, "mean_absolute_difference_as_percent_of_the_mean_size": 8.8, "mean_absolute_difference_in_changes_between_members_as_percent_of_their_mean_size": 10.3}}}]}